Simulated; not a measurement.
{"formula": "La6PdAg2", "space_group": "Amm2", "property": "Bader charges", "method": {"name": "r²SCAN, with Bader's analysis of the density", "program": "our DFT code", "known_error": "In our tests on over 100 crystals, our DFT code's and VASP's mean charges of an element differed by 0.01 e in the median, and by about 0.3 e at most, in perchlorates, where our DFT code's match a calculation with all the electrons."}, "notes": ["Sites are numbered by element in the order of the structure's list, and are given only where an element's atoms differ by 0.05 e or more.", "A Bader charge is not an oxidation state: in a salt it's usually smaller, and in an alloy it also counts how the atoms share the space.", "Our own script averages the atoms' charges, and gives any maximum of the density on a bond between two like atoms of a non-metal or metalloid to those atoms.", "Electrons between the atoms, as in an electride, count as an atom's unless the density has a maximum there."], "caution": "The crystal's structure or ground state is in some doubt; see the notes after the results.", "structure": {"cell": {"a": 3.988, "b": 15.681, "c": 8.788}, "sites": [["La", "2a", 0, 0, 0], ["La", "2b", 0.5, 0, 0.3371], ["La", "4d", 0, 0.2026, 0.3709], ["La", "4e", 0.5, 0.1251, 0.7019], ["Pd", "2a", 0, 0, 0.5927], ["Ag", "4e", 0.5, 0.1657, 0.0768]], "relaxed_in": "r²SCAN", "starting_structure": "a calculated one from the Alexandria database"}, "values": {"mean_charges_e": {"La": 0.77, "Pd": -1.78, "Ag": -1.44}, "charges_of_unlike_sites_e": {"La1": 0.83, "La2": 0.7, "La3": 0.81, "La4": 0.75}, "mean_basin_volumes_Å3": {"La": 29.7, "Pd": 29.5, "Ag": 33.5}}, "ground_state": {"method": "r²SCAN", "program": "our DFT code", "energy_above_hull_meV_per_atom": 37, "magnetic_order": "ferromagnetic", "kind_of_order_is_decided_in_this_method": false}, "notes_on_the_results": {"notes": ["The remaining notes are on the crystal's structure and ground state.", "The crystal's relaxation began in space group P-62m with 9 atoms in the primitive cell, and didn't keep that symmetry.", "The magnetic order is undecided, since the lowest states are too close to rank with confidence. DFT often gives a metal weak moments that the real one lacks, so this one's may not be real."]}, "run_times": {"this_property": ["Our DFT code, r²SCAN single point with Bader charges (9 atoms, 468 k-points, spin-polarised): 2.1 min on 16 vCPUs (AMD EPYC)."]}}